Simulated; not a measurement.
{"title": "Diffusion of Au through RhSi, by Si vacancies", "series": ["Au in silicides, on a non-metal's site", "Guests in RhSi, on the Si site"], "method": "Plane-wave PAW DFT in our DFT code, in a neutral periodic cell of the ideal crystal, of fixed size, at 0 K, with no zero-point energy or spin–orbit coupling. The learned potential PET-OMat-S 1.0 proposed starting structures, and gives none of the values. r²SCAN relaxed them with quicker settings: a 2×2×2 k-mesh, a smearing of 0.2 eV, coarser grids, larger cores for a host's late metals, and plane waves that fade out around 390 eV. r²SCAN's energies are single points at those structures, on a 6×6×5 mesh (interpolated from a coarser one) with that cutoff at 450 eV and a search for lower electronic and magnetic states, and are extrapolated from a smearing of 0.1 eV to none. PBEsol, RPBE and optB86b-vdW gave single points on the coarse mesh, with spin only where r²SCAN has moments and with those structures stretched to each one's own lattice, and take r²SCAN's correction for the mesh.", "search": "The potential found 23 forms and tried 79 paths between them. r²SCAN then made 15 relaxations, screened the saddles that could matter by single points, and made 8 climbing-image elastic bands, from bent starts. No saddle's vibrations were calculated. The search allows one vacancy, within 4.9 Å of the guest, and at most one host atom on a wrong site, so it leaves out clusters of vacancies. This is diffusion through the perfect lattice, while in a real film grain boundaries are often much faster.", "definitions": "The migration barrier is the highest saddle of the lowest path found on which the guest can travel without end, over the defect's lowest form. The pair has to travel as a whole, so the vacancy must also get round the guest, or leave it and come back. A binding energy is positive where the two attract. The activation energies are the highest saddle over the lone guest on its site, with and without the cost of making the vacancy, and hold at low temperature while few guests are paired. But where a vacancy costs less than the binding energy, most guests on these sites are paired in equilibrium, so the one with equilibrium vacancies counts from the pair, and equals the migration barrier. Clusters aren't allowed for. A guest that prefers another sort of site has to pay that difference too. A removed host atom goes to a reservoir at either of two limits. Each is where the host meets that pure element (face-centred cubic Rh; diamond-cubic Si) or, if that comes first, where the other element's vacancies cost nothing. Each method has its own limits, which are named as in r²SCAN. These are outer bounds, which ignore antisites, the host's other compounds and any that the guest would form. A relaxation volume is by how much the defect would swell the crystal at a fixed shape (which the bulk modulus also assumes), and directions are on the conventional cell's three axes.", "known_errors": "Against measurements, the main method's activation energies with equilibrium vacancies, taken at a pure element's chemical potential or midway between the two and not at these records' narrower limits, were 51% off on average (2.25 eV, and at worst 101% too high, for Mo in MoSi₂) for 10 cases in TiC, ZrC, NbC, NiAl, MoSi₂, TiSi₂, CoSi₂ and TiN, and 9 were too high. That misses our mark for the values. The other functionals erred alike. The cell's size and the search's limits explain a part. The rest, which wasn't tested, is probably that real samples are off stoichiometry, and diffuse by clusters of defects or along boundaries. So diffusion in a real film may be many decades faster. The barrier wasn't checked apart from the other terms. In tests, a final mesh 1.6 times as dense moved 9 barriers by 0.01 eV on average (0.4% of their size, and 0.03 eV at most), and 21 vacancies' formation energies by 0.03 eV on average (1.4% of their size, and 0.13 eV at most). Cells of twice the size moved 14 barriers by 0.09 eV on average (3.0% of their size, and 0.39 eV at most), and 12 vacancies' formation energies by 0.07 eV on average (2.3% of their size, and 0.29 eV at most). VASP in our DFT code's place moved 7 barriers by 0.01 eV on average (0.3% of their size, and 0.02 eV at most), and 4 vacancies' formation energies by 0.01 eV on average (0.3% of their size, and 0.02 eV at most). The search can miss a lower path or form. Of 53 routes that a test searched again, twice as hard and with other potentials, 4 ended with a saddle or a resting form over 0.1 eV lower, and 2 with one that much higher, by up to 23% of the barrier. Binding energies are less sure in proportion. The denser mesh moved 7 of them by 0.03 eV on average (9% of their size, and 0.06 eV at most), and the larger cells moved 10 by 0.04 eV (10%, and 0.14 eV at most).", "host": {"name": "RhSi", "structure": "MnP type", "space_group": "Pnma (62)", "r²SCAN lattice constants, Å": [5.545, 3.092, 6.376], "r²SCAN bulk modulus, GPa": 218, "supercell": "96 sites, at least 11.26 Å from their images", "formation energy, eV per atom": {"r²SCAN": -0.85, "PBEsol": -0.88, "RPBE": -0.79, "optB86b-vdW": -0.78}, "r²SCAN mean Bader charges, e": {"Rh": -0.81, "Si": 0.81}, "r²SCAN chemical potentials, in eV from the pure elements'": {"Rh-rich": {"Rh": 0.0, "Si": -1.69}, "Si-rich": {"Rh": -1.69, "Si": 0.0}}}, "values": {"migration barrier, eV": {"r²SCAN": 0.87, "PBEsol": 0.82, "RPBE": 0.82, "optB86b-vdW": 0.82}, "vacancy's formation energy, eV": {"against pure Si": {"r²SCAN": 3.07, "PBEsol": 3.29, "RPBE": 2.79, "optB86b-vdW": 3.06}, "Rh-rich": {"r²SCAN": 1.38, "PBEsol": 1.52, "RPBE": 1.21, "optB86b-vdW": 1.49}, "Si-rich": {"r²SCAN": 3.07, "PBEsol": 3.29, "RPBE": 2.79, "optB86b-vdW": 3.06}}, "activation energy with equilibrium vacancies, eV": {"Rh-rich": {"r²SCAN": 1.62, "PBEsol": 1.85, "RPBE": 1.47, "optB86b-vdW": 1.79}, "Si-rich": {"r²SCAN": 3.32, "PBEsol": 3.62, "RPBE": 3.05, "optB86b-vdW": 3.35}}, "binding energy of the lowest pair, eV": {"r²SCAN": 0.62, "PBEsol": 0.49, "RPBE": 0.56, "optB86b-vdW": 0.52}, "activation energy at a fixed concentration of vacancies, eV": {"r²SCAN": 0.25, "PBEsol": 0.33, "RPBE": 0.25, "optB86b-vdW": 0.3}, "r²SCAN binding energy of a pair 4.83 Å apart, partly with the quicker settings, eV": 0.1, "the path's highest hop that moves the guest": {"in which": "the guest moves 2.11 Å", "its top over the lowest pair, eV": {"r²SCAN": 0.21, "PBEsol": 0.23, "RPBE": 0.16, "optB86b-vdW": 0.21}}, "directions": "That barrier is for travel along [0 1 0] or any equivalent. A vacancy that goes further than 4.9 Å from the guest wasn't tried, and might open more directions at that barrier.", "migration barrier in all three dimensions (an upper bound), eV": {"r²SCAN": 2.05, "PBEsol": 2.19, "RPBE": 1.9, "optB86b-vdW": 2.01}, "agreement": "r²SCAN, PBEsol, RPBE and optB86b-vdW put the migration barrier from 0.82 to 0.87 eV, a spread of 6% of r²SCAN's value."}, "rates": {"about": "Each is log₁₀ of a rate in s⁻¹, as ν exp(−E/kT) with that functional's energy. ν is 8 THz, the frequency in a sine-shaped well of the limiting hop's r²SCAN height, length and mass. That leaves out the entropy and the number of equivalent hops, which can add two or more decades, and an error of 0.1 eV is 0.75 decades at 400 °C.", "one pair's passages over the highest saddle": {"100 °C": {"r²SCAN": 1.1, "PBEsol": 1.8, "RPBE": 1.9, "optB86b-vdW": 1.9}, "400 °C": {"r²SCAN": 6.4, "PBEsol": 6.8, "RPBE": 6.8, "optB86b-vdW": 6.8}, "800 °C": {"r²SCAN": 8.8, "PBEsol": 9.0, "RPBE": 9.1, "optB86b-vdW": 9.1}}}, "the lowest form, in r²SCAN": {"form": "The guest is on a site of Si, 0.28 Å from its centre. Empty site: Si (2.4 Å from the guest).", "guest's nearest atoms' distances, Å": {"Si": [2.49, 2.75, 3.24], "Rh": [2.59, 2.62, 2.66, 2.69, 2.71, 2.88]}, "guest's Bader charge, e": -0.42, "guest's Bader volume, Å³": 19.3, "guest's moment, μB": 0.0, "relaxation volume, Å³": 3.8, "atoms around the guest (x y z from it, Å)": "Si -1.83 1.58 -0.62; Rh -0.86 -1.54 1.90; Rh -0.83 0.25 -2.47; Rh 2.04 0.20 -1.70; Rh -0.90 1.85 1.73; Rh 1.95 -1.52 1.13; Si 0.14 -2.75 0.06; Rh 1.92 1.86 1.08; Si 0.19 3.23 0.09"}, "the highest saddle, in r²SCAN": {"on a hop in which": "an atom of Si moves 1.52 Å", "that atom's nearest atoms' distances, Å": {"Rh": [2.28, 2.35, 2.51, 2.54, 2.76], "Au": [2.31], "Si": [2.86]}, "guest's nearest atoms' distances, Å": {"Si": [2.31, 2.88], "Rh": [2.57, 2.63, 2.64, 2.68, 2.69, 2.72]}, "guest's Bader charge, e": -0.61, "guest's Bader volume, Å³": 18.7, "guest's moment, μB": 0.0, "relaxation volume, Å³": 6.1, "atoms around the guest (x y z from it, Å)": "Si -2.24 0.54 -0.23; Rh 1.83 0.10 -1.80; Rh 1.71 -1.68 1.08; Rh -1.12 -1.59 1.78; Rh -1.12 0.12 -2.44; Rh 1.68 1.82 1.05; Rh -1.16 1.75 1.72; Si -0.11 -2.88 0.00; Si -0.11 3.09 -0.01"}, "path": {"about": "Energies here are r²SCAN's with the quicker settings, over form A, which is the lowest with the final ones. These hops can be repeated without end, and each round advances the guest by 1.55 Å along [0 1 0] on average.", "forms": {"A": {"energy, eV": 0.0, "form": "The guest is on a site of Si, 0.28 Å from its centre. Empty site: Si (2.4 Å from the guest)."}, "B": {"energy, eV": 0.8, "form": "The guest is on a site of Si, 0.12 Å from its centre. Empty or shared sites: Si (2.7 Å from the guest), Si (2.7 Å from the guest). An atom of Si (2.3 Å from the guest) lies off the sites, 2.3 Å from an atom of Rh."}}, "hops": [{"from": "A", "to": "B", "in which": "an atom of Si moves 1.52 Å", "top, eV": 0.87}, {"from": "B", "to": "A", "in which": "an atom of Si moves 1.52 Å", "top, eV": 0.87}, {"from": "A", "to": "A", "in which": "the guest moves 2.11 Å", "top, eV": 0.24}]}, "run_times": ["r²SCAN relaxation of the perfect supercell, in our DFT code (96 atoms): 36 s on 16 vCPUs (AMD EPYC).", "r²SCAN single points at the full cutoff, on the fine mesh with a search for lower electronic states, and on the coarse mesh, in our DFT code, 9 runs (95 to 96 atoms): 33 to 78 s each on one H100.", "single points in PBEsol, RPBE, optB86b-vdW, in our DFT code, 4 runs (95 to 96 atoms): 8 to 45 s each on one H100.", "relaxations of a reference crystal or molecule in each functional, in our DFT code, 8 runs (1 to 8 atoms): 6 to 69 s each on 8 vCPUs (AMD EPYC, Intel Xeon).", "a search for forms and paths with the learned potential PET-OMat-S 1.0, which only proposes structures (95 atoms): 753 s on 8 vCPUs (AMD EPYC).", "a stretch of the search for the lowest path, which is many r²SCAN relaxations and elastic bands, in our DFT code (95 atoms): 129 s on one H100.", "a search for single sites' forms with the learned potential PET-OMat-S 1.0, which only proposes structures, 2 runs (95 to 96 atoms): 47 to 235 s each on 4 vCPUs (AMD EPYC, Intel Xeon).", "r²SCAN relaxations of one site, in our DFT code, 2 runs (95 to 96 atoms): 57 to 111 s each on 8 vCPUs (AMD EPYC, Intel Xeon 6975P-C)."]}